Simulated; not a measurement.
{"defect": "a vacancy of O", "passivant": "Cl", "place": "5.1 Å into the amorphous Al₂O₃ from interface 1, amorphous InGaZnO₄ under amorphous Al₂O₃", "stack": "amorphous Al₂O₃ on amorphous InGaZnO₄", "series": ["the passivants of one O vacancy (at O79, a vacancy of O) in a stack of amorphous Al₂O₃ on amorphous InGaZnO₄, by the passivant", "Cl at the O vacancy of amorphous Al₂O₃ in a stack of amorphous Al₂O₃ on amorphous InGaZnO₄, by its depth at interface 1, amorphous InGaZnO₄ under amorphous Al₂O₃"], "model": "The clean cell has 270 atoms and is 11.0 × 11.0 Å in the plane. It repeats 14 Å of amorphous InGaZnO₄ and 11 Å of amorphous Al₂O₃, with no vacuum. The periodic stack has 14 Å of amorphous InGaZnO₄ and 11 Å of amorphous Al₂O₃, with two abrupt interfaces and no hydrogen. Both glasses were melted and quenched together, with walls to keep their cations from mixing, on the learned potential NEP89, and then annealed on the learned potential PET-MAD, while a restraint kept the layers from polarising along the normal. This one was chosen from 8 that r²SCAN relaxed, by their energies, gaps, built-in fields and odd coordinations. r²SCAN aged it by keeping whichever of 630 local disturbances lowered it, and relaxed its atoms and its period at a fixed area. The disorder of so small a cell leaves a built-in field of about 0.4 V/nm in the amorphous InGaZnO₄, in r²SCAN. It is one model of many possible local structures.", "method": "Plane-wave PAW DFT in our DFT code, with waves that fade out about a cutoff of 510 eV and end at 561, the one k-point (¼, ¼, ¼) and 0.01 eV of Gaussian smearing. The meta-GGA r²SCAN and the screened hybrid HSE06 each relaxed all the atoms, at a fixed lattice. The learned potential PET-MAD, which knows no charge, relaxed 54 starts of the bare defect and 46 with the passivant, and proposed their forms. Rough neutral single points, and then the relaxed states' orbitals, suggested which charges could be stable with the Fermi level between about 0.0 and 4.2 eV on HSE06's scale below. No charge past ±4 was tried, nor past ±2 in a cell that differs from the clean one only by an O atom or an added H. r²SCAN relaxed the likeliest forms, and any that were built by rule, with the charge +2, +1 or 0 when bare and +1 or 0 with the passivant. In each charge that the bare defect or the passivated one held, it also relaxed any new form among the lowest two that another learned potential found from those forms and 32 or more distortions. For the bare and the passivated defect that search had two rounds, whose starts and forms are counted together, repeats included. The second had more and other distortions, and handed up to twice as many forms to r²SCAN. HSE06 relaxed the lowest of them, and further starts. Each charge's lowest state was then solved again with a free spin and a search for lower electronic states. A charge counts only if it stays at the defect, and its periodic images are removed by this study's own solution of Komsa and Pasquarello's model for layered dielectrics. The single points are only of the charges that HSE06 holds. So small a cell can't show a shallow level. A layer's band edges are calculated apart, in the same functional on a k-mesh, and lined up by the potential at its inner atoms. They are the bulk material's, and lack a thin layer's confinement, though a monolayer's are those of the lone sheet. A crystal's have r²SCAN's shift from spin–orbit coupling, which nothing else has, and a glass's lie in the tails of its bands. No energy has vibrations or temperature.", "known_errors": "Against 10 measured activation energies of H₂'s reaction with dangling bonds and of the H's loss, with zero-point terms, HSE06 was 0.35 eV off on average (16% of their size). That missed our marks, but beat predicting no change between like cases. The others' mean misses were: HISS 0.36 eV (17%), r²SCAN 0.39 eV (18%). At the Si and Ge of a channel, its barriers counted from H₂ in the gas were on average 0.33 eV too low (21%), and its energies to free an H atom 0.48 eV too high (18%). Some of the measured barriers count from H₂ dissolved in the oxide, which could move that first error by 0.1 eV (6%) either way. Those are all in Si, SiGe, SiC or SiO₂, and no other material's, passivant's or step's energy was checked. r²SCAN's anharmonic X–H stretches were on average 2.6% from 12 measured ones, some of them on free surfaces. That failed our check, as it did no better between like cases than predicting no change. Against 10 measured levels of dangling bonds at Si and SiC under SiO₂, HSE06 was 0.58 eV off on average (28% of the gap). That failed our check, as it did no better between like cases than predicting no change. On Si its +1/0 levels were on average 0.31 eV too low (28%), and its 0/−1 levels 0.13 eV too high (12%). On SiC those of a C adatom over a second-layer C, which may not be the measured centre, were 2.01 eV too high (62%). Against 46 measured levels of main-group defects in bulk crystals, placed in the middle of such stacks' channels, HSE06 gave a value for 43, and was 0.13 eV off on average (7% of the gap). That missed our marks, but beat predicting no change between like cases. Against 24 measured levels of transition metals placed likewise, HSE06 was 0.18 eV off on average (13% of the gap). That passed our check. Against 9 measured levels in insulators, which are less surely assigned, HSE06 gave a value for 7, and was 0.54 eV off on average (8% of the insulator's calculated gap), mostly too low. That missed our marks, but beat predicting no change between like cases. Against 36 measured valence offsets at insulators, HSE06 was 0.73 eV off on average (36% of their size), mostly too low. That missed our marks, but beat predicting no change between like cases. HSE06's isotropic hyperfine couplings were a median of 22% from 9 measured ones. That missed our marks, but beat predicting no change between like cases. This stack's HSE06 barrier for holes from amorphous InGaZnO₄ into amorphous Al₂O₃, as a mean over its interfaces, is 1.21 eV (127%) under one laboratory's measurement, and has the opposite sign, so which side's band edge is the higher is probably wrong here. A 4×4 k-mesh moved r²SCAN's formation energies of seven defects by up to 0.03 eV (about 1%) in a stack on Si that is 12 Å wide, and a Si vacancy's by 0.18 eV (about 5%) in one of 11 Å. The search for forms had one round unless the method says two, and it can miss a lower one, above all in a glass. After one round, a harder search put some charge over 0.1 eV lower in r²SCAN in 18 of 70 random defects, by 0.55 eV on average (19% of those formation energies) and up to 1.3. After two, a third round did so in 8 of 50 others, by 0.47 eV on average (23% of those formation energies) and up to 1.0. A state with fewer than two unpaired electrons had our DFT code's light search for lower electronic states, and its standard one lowered none of 180 such states. In 139 defects, VASP's r²SCAN levels on the same structures differed by 0.02 eV on average (0.8% of the first layer's HSE06 gap). In 73 cases drawn at random, a wider search from another seed found a passivated form over 0.1 eV lower in r²SCAN for 21, by up to 3.44 eV (74% of its binding energy). In 69 cases, VASP's r²SCAN binding energy on the same structures differed by 0.03 eV on average (0.5%).", "notes": ["In HSE06 the valence band of amorphous Al₂O₃ reaches into the gap of amorphous InGaZnO₄, to 0.21 eV, so a level or a Fermi level under that lies in that band.", "Bare: In r²SCAN charge +2 lies 0.55 eV lower, by its relaxation alone, once the defect has moved to a site nearby, which isn't counted here.", "Bare: No vacancy was annealed. An ionic glass can close up around an ionised one, so charge +2 may reach lower forms, which would raise its levels. In two bulk cells of amorphous IGZO, anneals gained 0.5 to 0.9 eV, though much of that may have been the glass's own ageing.", "Bare: The defect may have further levels in its own layer's wider gap, since a charge whose orbital lies in the bands of amorphous InGaZnO₄ can't be kept on it here.", "Bare: At a level outside the gap of amorphous InGaZnO₄, one of the two charges would in time give its carrier to those bands. It stays at the defect here, since this thin cell's gap is wider or its own atoms hold it.", "With the passivant: Other charges were tried only in r²SCAN, which gave none that HSE06 took up. This cell can't show a shallow level.", "With the passivant: The defect may have further levels in its own layer's wider gap, since a charge whose orbital lies in the bands of amorphous InGaZnO₄ can't be kept on it here."], "conventions": "Edges, levels and orbitals count from each functional's own valence edge of amorphous InGaZnO₄, where that layer comes nearest to the bare defect. A built-in field makes that edge vary with depth, which moves any energy that changes the charge. A binding energy is what it takes to remove the passivant, and a reaction energy is negative where passivation gives energy off. An energy at an edge or at mid-gap has the Fermi level there in amorphous InGaZnO₄, and each defect in its lowest held charge. Atoms keep their numbers in the clean stack, added ones follow those, and z runs across the layers. Each near atom is at its periodic image nearest the defect, so a bond may cross the cell's edge. An IAO charge is an atom's charge in our DFT code's intrinsic atomic orbitals.", "band_edges_eV": {"HSE06": {"amorphous InGaZnO₄": {"valence": 0.0, "conduction": 2.62}, "amorphous Al₂O₃": {"valence": 0.21, "conduction": 5.65}}, "HISS": {"amorphous InGaZnO₄": {"valence": 0.0, "conduction": 3.55}, "amorphous Al₂O₃": {"valence": 0.14, "conduction": 6.64}}, "TASK": {"amorphous InGaZnO₄": {"valence": 0.0, "conduction": 2.47}, "amorphous Al₂O₃": {"valence": 0.1, "conduction": 6.22}}, "r²SCAN": {"amorphous InGaZnO₄": {"valence": 0.0, "conduction": 1.51}, "amorphous Al₂O₃": {"valence": 0.18, "conduction": 4.55}}}, "binding_energy_eV": {"against a free Cl atom": {"with both in charge +1": {"HSE06": 3.92, "HISS": 4.1, "r²SCAN": 4.08}, "at the valence edge": {"r²SCAN": 1.44}, "at mid-gap": {"HSE06": 1.63, "HISS": 1.68, "r²SCAN": 2.2}, "at the conduction edge": {"HSE06": 2.94, "HISS": 3.46, "r²SCAN": 2.95}}}, "reaction_energy_at_mid-gap_eV": {"exchanging atoms with Cl₂ molecules": {"HSE06": -0.32, "HISS": -0.48, "r²SCAN": -0.9}, "from HCl, giving off 1/2 H₂": {"HSE06": 0.66, "HISS": 0.54, "r²SCAN": 0.07}}, "effect on the gap of amorphous InGaZnO₄": {"bare, it has the charge +2 across the gap, as a fixed charge or an ionised donor; with the passivant, it has the charge +1 across the gap, as a fixed charge or an ionised donor": ["HSE06", "HISS", "r²SCAN"]}, "lowest_held_charges_as_the_Fermi_level_rises_through_that_gap": {"bare": {"HSE06": ["+2"], "HISS": ["+2"], "TASK": ["+2"], "r²SCAN": ["+2"]}, "passivated": {"HSE06": ["+1"], "HISS": ["+1"], "r²SCAN": ["+1"]}}, "charge_transition_levels_eV": {"bare": {"+2/+1, which are never the lowest together in HSE06": {"HSE06": 3.6, "HISS": 4.19, "TASK": 2.96, "r²SCAN": 2.64}, "+2/0": {"HSE06": 3.46, "HISS": 4.12, "TASK": 2.86, "r²SCAN": 2.57}, "+1/0, which are never the lowest together in HSE06": {"HSE06": 3.32, "HISS": 4.06, "TASK": 2.76, "r²SCAN": 2.5}}, "passivated": "No deep level was found."}, "agreement_of_the_functionals": {"spread_of_the_binding_energy_at_mid-gap": "0.57 eV, or 35% of HSE06's binding energy", "all_give_the_reaction_with_the_elements_one_sign": true, "all_give_one_effect_on_the_gap": true}, "bare_at_mid-gap_in_HSE06": [{"charge": "+2", "net_spin_moment_mu_B": 0, "atoms": [{"atom": "Al154", "bonds_angstrom": {"O205": 1.741, "O215": 1.756, "O210": 1.889, "O98": 1.889, "O62": 1.98}, "iao_charge": 1.31, "iao_charge_in_the_clean_stack": 1.32}, {"atom": "Al161", "bonds_angstrom": {"O255": 1.792, "O217": 1.797, "O244": 1.797, "O71": 1.817}, "bond_angles_degrees": [98.2, 99.2, 106.0, 109.8, 111.7, 131.7], "iao_charge": 1.38, "iao_charge_in_the_clean_stack": 1.35}, {"atom": "Al156", "bonds_angstrom": {"O239": 1.749, "O212": 1.773, "O228": 1.808, "O196": 1.842, "O210": 1.952}, "iao_charge": 1.31, "iao_charge_in_the_clean_stack": 1.3}, {"atom": "Al174", "bonds_angstrom": {"O196": 1.726, "O270": 1.748, "O217": 1.775, "O98": 1.826}, "bond_angles_degrees": [89.4, 103.0, 105.5, 110.1, 118.7, 122.8], "iao_charge": 1.35, "iao_charge_in_the_clean_stack": 1.33}, {"atom": "O82", "bonds_angstrom": {"Al172": 1.905, "Al153": 1.913, "Al171": 1.914, "Al176": 2.204}, "bond_angles_degrees": [86.1, 91.7, 92.4, 93.5, 94.0, 175.8], "iao_charge": -0.87, "iao_charge_in_the_clean_stack": -0.87}, {"atom": "Al149", "bonds_angstrom": {"O105": 1.727, "O204": 1.748, "O130": 1.759, "O134": 1.792}, "bond_angles_degrees": [92.0, 101.2, 105.1, 114.0, 117.3, 126.5], "iao_charge": 1.31, "iao_charge_in_the_clean_stack": 1.29}, {"atom": "O98", "bonds_angstrom": {"Al174": 1.826, "Al154": 1.889, "Al157": 1.971, "Al182": 2.191}, "bond_angles_degrees": [78.6, 84.0, 90.9, 109.4, 120.4, 147.7], "iao_charge": -0.88, "iao_charge_in_the_clean_stack": -0.89}, {"atom": "Al192", "bonds_angstrom": {"O226": 1.739, "O215": 1.83, "O62": 1.851, "O216": 1.877, "O260": 2.029}, "iao_charge": 1.27, "iao_charge_in_the_clean_stack": 1.28}], "distances_across_the_defect_angstrom": {"Al156–Al174": 3.1, "Al154–Al156": 3.18, "Al154–Al174": 3.22, "Al161–Al174": 3.31, "Al154–Al161": 4.21, "Al161–Al156": 4.27}, "new_bonds_angstrom": {"O62–Al154": 1.98, "O82–Al176": 2.2, "Al192–O216": 1.88}, "broken_bonds_angstrom": {"O82–Al149": 2.59, "O98–Al192": 2.67}, "largest_move_of_a_host_atom_angstrom": {"within 5 Å": 0.6, "beyond": 0.29}, "included_correction_for_periodic_images_eV": 0.24}], "passivated_in_HSE06": [{"charge": "+1", "net_spin_moment_mu_B": 0, "atoms": [{"atom": "Cl271", "bonds_angstrom": {"Al154": 2.256, "Al156": 2.32, "Al161": 2.435}, "bond_angles_degrees": [84.5, 124.1, 126.7], "iao_charge": -0.07}, {"atom": "O82", "bonds_angstrom": {"Al172": 1.892, "Al153": 1.919, "Al171": 1.93, "Al176": 2.222}, "bond_angles_degrees": [85.7, 91.5, 92.0, 93.9, 94.5, 176.5], "iao_charge": -0.87, "iao_charge_in_the_clean_stack": -0.87}, {"atom": "Al149", "bonds_angstrom": {"O105": 1.731, "O204": 1.753, "O130": 1.76, "O134": 1.781}, "bond_angles_degrees": [91.4, 99.7, 108.6, 114.5, 117.8, 123.1], "iao_charge": 1.31, "iao_charge_in_the_clean_stack": 1.29}], "new_bonds_angstrom": {"O62–Al154": 2.13, "O82–Al176": 2.22, "Al154–Cl271": 2.26, "Al156–Cl271": 2.32, "Al161–Cl271": 2.44}, "broken_bonds_angstrom": {"O82–Al149": 2.6}, "largest_move_of_a_host_atom_angstrom": {"within 5 Å": 0.5, "beyond": 0.23}, "included_correction_for_periodic_images_eV": 0.05, "near_atoms_angstrom": {"Cl271": [0.0, 0.0, 0.0], "Al154": [-0.14, 0.35, -2.22], "Al156": [2.08, 1.0, -0.19], "Al161": [-1.66, 0.61, 1.67], "O71": [-1.86, -1.2, 1.28], "O205": [0.64, -1.21, -2.44], "O212": [2.24, 0.7, 1.58], "O210": [1.53, 1.15, -2.18], "O217": [-1.56, 2.28, 0.94], "Al174": [-0.34, 2.89, -0.22], "O228": [2.82, -0.52, -0.89], "O196": [1.37, 2.7, -0.04], "O244": [-0.44, 0.86, 3.0], "O98": [-0.88, 2.34, -1.92], "O215": [-1.82, 0.08, -2.63], "Al183": [0.38, -2.8, -1.65], "Al165": [1.27, 0.23, 3.03], "Al171": [2.42, -0.43, -2.77], "Al176": [4.67, 0.29, -0.85], "O134": [2.01, -0.1, -4.59], "O82": [4.21, 0.25, -3.03], "Al172": [4.91, -1.49, -3.3], "Al153": [-5.06, 1.04, -3.26], "Al149": [3.52, -0.02, -5.52], "O204": [4.54, -1.37, -5.06], "O105": [4.13, 1.58, -5.77], "O130": [3.43, -0.3, -7.26]}}], "charges_tried_and_not_held_with_the_passivant": {"r²SCAN": {"0": "an electron lay in the stack's own empty states, wholly or in part"}}, "run_times": ["r²SCAN relaxation in our DFT code, 26 runs (269 to 270 atoms): 71 to 636 s each on 16 vCPUs (AMD EPYC, Intel Xeon).", "search of the defect's forms with the learned potential PET-MAD, 4 runs (269 to 270 atoms): 162 to 400 s each on 16 vCPUs (AMD EPYC, Intel Xeon).", "r²SCAN single point with a search for lower states in our DFT code, 5 runs (269 to 270 atoms): 135 to 349 s each on 16 vCPUs (AMD EPYC, Intel Xeon).", "r²SCAN rough single points on the proposed forms in our DFT code, 8 runs (269 to 270 atoms): 22 to 156 s each on 16 vCPUs (AMD EPYC, Intel Xeon).", "relaxations with a learned potential, and not DFT, 8 runs (269 to 270 atoms): 8 to 14 s each on one shared H100.", "HSE06 relaxation in our DFT code, 4 runs (269 to 270 atoms): 17 to 20 s each on one H200.", "HSE06 single point with a search for lower states in our DFT code, 5 runs (269 to 270 atoms): 35 to 46 s each on one H200.", "HSE06 relaxation in our DFT code (269 atoms): 26 s on one H100.", "HISS single point with a search for lower states in our DFT code, 3 runs (269 to 270 atoms): 51 to 55 s each on one H200.", "HISS single point with a search for lower states in our DFT code, 2 runs (269 to 270 atoms): 52 to 63 s each on one H100.", "TASK single point with a search for lower states in our DFT code, 4 runs (269 to 270 atoms): 129 to 386 s each on 16 vCPUs (AMD EPYC, Intel Xeon)."]}